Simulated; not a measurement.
{"formula": "BaMgSbF7", "space_group": "P2_1/c", "property": "electric field gradients and quadrupole couplings", "method": {"name": "r²SCAN", "program": "dft", "known_error": "In our tests on 74 crystals, 83 quadrupole couplings of various elements lay typically 10% from the measured ones, and within 25% four times in five, though small ones can be far off."}, "notes": ["The gradients are for atoms at rest. Vzz is the tensor's principal value of largest size. A coupling is the size of eQVzz/h, for the isotope's tabulated quadrupole moment Q (Stone, IAEA, INDC(NDS)-0833, 2021). A site's number counts its element's sites in the structure's order.", "Spin–orbit coupling is left out, which can move the gradients at and beside Sb. In our tests it moved some heavy elements' by next to nothing, and Bi's in Bi₂Se₃ by over half.", "The remaining notes are on the crystal's structure and ground state.", "The gap of a halide in r²SCAN is typically 25 to 35% too narrow, by our tests."], "caution": "Some of these results are doubtful; see the notes after them.", "structure": {"cell": {"a": 5.91, "b": 10.563, "c": 9.775, "beta": 95.37}, "sites": [["Ba", "4e", 0.2355, 0.15, 0.0456], ["Mg", "4e", 0.2103, 0.6465, 0.7977], ["Sb", "4e", 0.3075, 0.5784, 0.1475], ["F", "4e", 0.0544, 0.6883, 0.2364], ["F", "4e", 0.0441, 0.1329, 0.594], ["F", "4e", 0.106, 0.5768, 0.621], ["F", "4e", 0.3464, 0.0257, 0.3396], ["F", "4e", 0.3983, 0.6964, 0.97], ["F", "4e", 0.3731, 0.522, 0.3505], ["F", "4e", 0.4651, 0.7404, 0.2243]], "relaxed_in": "r²SCAN", "starting_structure": "a calculated one from the Alexandria database"}, "values": {"sites": {"Ba": {"Vzz_1e21_V_per_m2": 11.6, "asymmetry": 0.77, "isotope": "137Ba", "quadrupole_coupling_size_MHz": 66.3, "highest_NQR_line_MHz": 36.3}, "Mg": {"Vzz_1e21_V_per_m2": -1.16, "asymmetry": 0.36, "isotope": "25Mg", "quadrupole_coupling_size_MHz": 5.56, "highest_NQR_line_MHz": 1.63}, "Sb": {"Vzz_1e21_V_per_m2": -19.8, "asymmetry": 0.11, "Vzz_axis": "at 27° to its shortest bond (to F)", "isotope": "121Sb", "quadrupole_coupling_size_MHz": 259, "highest_NQR_line_MHz": 77.6}, "F1": {"Vzz_1e21_V_per_m2": 6.32, "asymmetry": 0.3}, "F2": {"Vzz_1e21_V_per_m2": 1.92, "asymmetry": 0.97}, "F3": {"Vzz_1e21_V_per_m2": 2.48, "asymmetry": 0.38}, "F4": {"Vzz_1e21_V_per_m2": 7.94, "asymmetry": 0.25}, "F5": {"Vzz_1e21_V_per_m2": 4.74, "asymmetry": 0.57}, "F6": {"Vzz_1e21_V_per_m2": 9.18, "asymmetry": 0.29}, "F7": {"Vzz_1e21_V_per_m2": 9.85, "asymmetry": 0.41}}}, "ground_state": {"method": "r²SCAN", "program": "dft", "energy_above_hull_meV_per_atom": 70, "magnetic_order": "none"}, "notes_on_the_results": {"notes": ["Among the atoms of Sb, Vzz lies along 2 different directions.", "By Löwdin's projections, Sb's p orbital along the axis of Vzz holds 0.59 electrons, and the two across it 0.43 each on average. These counts move charge from anions to cations, so they compare only between sites with like neighbours, and to about 0.03 electron. In our tests an imbalance of under 0.2 electron followed the gradient poorly.", "Where the asymmetry is near 1, Vzz's sign and axis say little."]}, "run_times": {"this_property": ["r²SCAN single point with electric field gradients (40 atoms, 60 k-points): 17 s on 16 vCPUs (AMD EPYC).", "r²SCAN single point (40 atoms, 60 k-points): 24 s on 16 vCPUs (AMD EPYC).", "Together these used 11 vCPU-minutes."]}}